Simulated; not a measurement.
{"formula": "Y8C3Te2", "space_group": "P-1", "property": "altermagnetism and spin splitting", "method": {"name": "r²SCAN", "program": "dft", "known_error": "Its classing of a given order agreed with a second analysis for all 137 antiferromagnets in our tests, so it is as sure as the calculated order and structure."}, "notes": ["These values belong to the calculated collinear order, which may well not be the real one, and another order would have others.", "The values leave out spin–orbit coupling."], "caution": "The crystal's structure or ground state is in some doubt; see the notes after the results.", "structure": {"cell": {"a": 6.535, "b": 7.295, "c": 7.373, "alpha": 104.38, "beta": 91.88, "gamma": 99.54}, "sites": [["Y", "2i", 0.1247, 0.8244, 0.6987], ["Y", "2i", 0.1517, 0.806, 0.1814], ["Y", "2i", 0.3673, 0.1914, 0.0464], ["Y", "2i", 0.4078, 0.1977, 0.5385], ["C", "1a", 0, 0, 0], ["C", "2i", 0.4831, 0.0072, 0.7541], ["Te", "2i", 0.2397, 0.4951, 0.8344]], "relaxed_in": "r²SCAN", "starting_structure": "a calculated one from the Alexandria database"}, "values": {"is_altermagnet": false, "largest_spin_moment_within_a_sphere_μB": 0.12}, "ground_state": {"method": "r²SCAN", "program": "dft", "energy_above_hull_meV_per_atom": 69, "magnetic_order": "antiferromagnetic", "kind_of_order_is_decided_in_this_method": false}, "notes_on_the_results": {"notes": ["In the calculated order, spins are parallel out to 3.58 Å, and opposed in all of the Y1–Y2 pairs at 3.59 Å and in none at 3.79 Å. An element's sites are numbered as they come in the structure. The real crystal's pattern can be another.", "It isn't an altermagnet, since a translation takes one spin's atoms to the other's, which makes the two spins' bands the same at every k-point. None of the orders that were searched is one.", "The remaining notes are on the crystal's structure and ground state.", "The crystal's relaxation began in space group C2/m with 13 atoms in the primitive cell, and didn't keep that symmetry.", "DFT often gives a metal weak moments that the real one lacks, so this one's may not be real."]}}